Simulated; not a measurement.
{"formula": "CaCo(AsO4)(OH)", "space_group": "P2_12_12_1", "property": "band gap", "method": {"name": "HSE06, without phonons or spin–orbit coupling", "program": "dft", "known_error": "In our tests on 44 magnetic insulators of 3d metals, HSE06 missed the measured gap, mostly an edge of absorption, by 0.7 eV on average, and was usually too wide."}, "notes": ["Excitations within a partly filled d shell can absorb light far below this gap.", "Coordinates of k are in the reciprocal axes of the conventional cell.", "The remaining notes are on the crystal's structure and ground state.", "r²SCAN+U can choose the wrong magnetic order, or give one to a crystal that really has none."], "structure": {"cell": {"a": 5.929, "b": 7.502, "c": 8.976}, "sites": [["Ca", "4a", 0.0235, 0.1299, 0.3296], ["Co", "4a", 0.2445, 0.2586, 0.9938], ["H", "4a", 0.0179, 0.9879, 0.0235], ["As", "4a", 0.0175, 0.6209, 0.821], ["O", "4a", 0.0057, 0.1024, 0.0746], ["O", "4a", 0.0105, 0.9457, 0.5584], ["O", "4a", 0.0921, 0.7894, 0.9362], ["O", "4a", 0.2316, 0.149, 0.7697], ["O", "4a", 0.2423, 0.6019, 0.7049]], "relaxed_in": "r²SCAN+U (U = 2.3 eV on Co)", "starting_structure": "a measured one from the Crystallography Open Database"}, "values": {"band_gap_eV": 4.01, "gap_type": "indirect, but nearly direct", "valence_top_at": "zone-boundary point k = (0, 0.5, 0.5)", "conduction_bottom_at": "Γ", "least_direct_gap_eV": 4.03, "least_direct_gap_at": "Γ", "sizes_of_the_largest_moments_within_atomic_spheres_μB": {"Co": 2.57}}, "ground_state": {"method": "r²SCAN+U", "program": "dft", "energy_above_hull_meV_per_atom": 0, "band_gap_eV": 2.95, "magnetic_order": "antiferromagnetic"}, "run_times": {"this_property": ["HSE06 single point with band energies (36 atoms, 24 k-points, bands at 4 k-points, spin-polarised): 3.7 min on 16 vCPUs (AMD EPYC)."]}}